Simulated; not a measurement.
{"formula": "Y2Ni2Ag", "space_group": "P4/mbm", "property": "relaxed structure and formation energy", "method": {"name": "r²SCAN", "program": "dft", "known_error": "On alloys and other crystals with few anions or none in our tests, it missed measured formation enthalpies by 0.05 eV per atom and volumes by 1.5% on average. Its competing phases and elements may have used any of our builds. Put on one zero, their energies agreed within 0.13 meV per atom in nine of ten, but about one magnetic run in fifty ended in another state."}, "notes": ["A learned potential took the relaxation's first steps, and DFT finished it. No distortion of lower symmetry was looked for, except any that an order of spins or orbitals brings, so the crystal may be unstable against one.", "The hull is built from a list of measured and predicted phases of these elements, in the same method. Most of those were relaxed by a learned potential and then loosely by DFT, which in a few left the potential's cell as it was.", "In our tests the cohesive energies of 22 transition metals missed by 0.4 eV per atom on average, and a compound carries its elements' errors in proportion.", "The states at the Fermi level are averaged over about 0.1 eV.", "The formation energy is relative to hcp Y (ferromagnetic in r²SCAN, unlike the real metal; the moments lower that metal by about 40 meV per Y atom), ferromagnetic fcc Ni and fcc Ag."], "values": {"formation_energy_eV_per_atom": -0.342, "energy_above_hull_meV_per_atom": 22, "cohesive_energy_eV_per_atom": 4.43, "band_gap_eV": 0.0, "states_at_fermi_level_per_eV_per_atom": 0.69, "unenhanced_sommerfeld_coefficient_mJ_per_K2_per_mol_of_atoms": 1.63, "density_g_per_cm3": 6.96, "volume_Å3_per_atom": 19.22, "magnetic_order": "none", "dimensions_of_bonding": 3, "is_polar": false, "nearest_neighbours_Å": {"Ni–Ni": 2.38, "Y–Ni": 2.79, "Ni–Ag": 2.91}, "neighbours": {"Y": "6 Ni (2 at 2.79 and 4 at 2.85 Å), 4 Ag at 3.23 Å and 7 Y (2 at 3.65, 1 at 3.67 and 4 at 3.77 Å)", "Ni": "1 Ni at 2.38 Å, 6 Y (2 at 2.79 and 4 at 2.85 Å) and 2 Ag at 2.91 Å", "Ag": "4 Ni at 2.91 Å, 8 Y at 3.23 Å and 2 Ag at 3.65 Å"}, "lowest_mixture_of_other_formulas": [{"formula": "YNi", "space_group": "Pnma", "share_of_atoms": 0.423, "formation_energy_eV_per_atom": -0.374, "structure_is_from": "the Materials Project"}, {"formula": "YAg2", "space_group": "I4/mmm", "share_of_atoms": 0.3, "formation_energy_eV_per_atom": -0.315, "structure_is_from": "the Materials Project"}, {"formula": "Y15Ni32", "space_group": "F-43m", "share_of_atoms": 0.277, "formation_energy_eV_per_atom": -0.371, "structure_is_from": "the Materials Project"}], "energy_above_that_mixture_meV_per_atom": 14}, "structure": {"cell": {"a": 7.256, "c": 3.651}, "sites": [["Y", "4g", 0.1786, 0.6786, 0], ["Ni", "4h", 0.3838, 0.8838, 0.5], ["Ag", "2b", 0, 0, 0.5]], "relaxed_in": "r²SCAN", "before_relaxation": {"source": "a calculated one from the Open Quantum Materials Database", "space_group": "P4/mbm", "cell": {"a": 7.317, "c": 3.646}, "sites": [["Y", "4g", 0.1772, 0.6772, 0], ["Ni", "4h", 0.3824, 0.8824, 0.5], ["Ag", "2b", 0, 0, 0.5]]}}, "notes_on_the_results": {"notes": ["The crystal lies 22 meV per atom above another structure of this formula, one from Alexandria in space group Cmmm. That structure has a formation energy of −0.364 eV per atom and 19.5 Å³ per atom, and is listed with 5 atoms in its primitive cell. On its own mesh of k-points, that structure's gap is zero in r²SCAN.", "No lower state came from starting with parallel or opposed spins."]}, "run_times": {"relaxation_and_ground_state": ["The learned potential PET-OMat, first guess at the structure, which DFT may not use (10 atoms): 10 s on 4 vCPUs (AMD EPYC).", "r²SCAN single point, 9 runs (10 atoms): from 8 s (160 k-points, light settings) to 47 s (160 k-points, spin-polarised, light settings) on 4 vCPUs (Intel Xeon), summing to 3.2 min.", "r²SCAN single point, 3 runs (20 atoms, 96 k-points, spin-polarised, light settings): 8 to 11 s each on 16 vCPUs (AMD EPYC), summing to 30 s.", "r²SCAN relaxation (10 atoms, 192 k-points, 5 steps): 20 s on 4 vCPUs (Intel Xeon).", "r²SCAN relaxation (10 atoms, 448 k-points, 5 steps): 10 s on 16 vCPUs (AMD EPYC).", "r²SCAN single point with band energies (10 atoms, 224 k-points, bands at 138 k-points): 9 s on 16 vCPUs (AMD EPYC).", "Together these used 28 vCPU-minutes."]}}